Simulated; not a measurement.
{"formula": "TlBa2RuO6", "space_group": "C2/m", "property": "Mössbauer parameters", "of": {"nucleus": "99Ru"}, "method": {"name": "r²SCAN", "program": "dft", "known_error": "In our tests its isomer shifts missed 11 measured ones by 0.06 mm/s on average, of a range of 1.9."}, "notes": ["The parameters are for atoms at rest. Velocities are for the γ ray of 89.4 keV. The coupling is eQVzz, for the excited level's tabulated quadrupole moment Q of +231 mb (Stone, IAEA, INDC(NDS)-0833, 2021).", "The hyperfine field rests on the calculated magnetic order, leaves out its orbital and dipolar parts, which can be as large, and isn't given as a value. In our tests on two oxides, with parallel spins, it was 0.9 and 2.9 times the measured one.", "The isomer shift is against Ru metal, from the density at the nucleus by a straight line that is fitted to the measured shifts of 11 sites. Four of those are complex ions, which we calculated in salts of our own choice. We haven't compared this nucleus's calculated couplings with measured ones.", "Spin–orbit coupling is left out, which can move the gradients at and beside Tl. In our tests it moved some heavy elements' by next to nothing, and Bi's in Bi₂Se₃ by over half.", "The gradients are those of the magnetic state, whose order, uneven filling of the orbitals or slight distortion can give a site a gradient or an asymmetry that the structure's symmetry forbids.", "The gradient at Ru depends on how its open d shell is filled, which spin–orbit coupling, left out here, can change. In our tests on four salts of Fe with nearly degenerate d orbitals, the splittings were mostly 1.6 to 3 times too large.", "The remaining notes are on the crystal's structure and ground state.", "The magnetic orders were compared without spin–orbit coupling, which is strong on Ru, and can change which is lowest.", "r²SCAN can choose the wrong magnetic order, or give one to a crystal that really has none."], "caution": "The crystal's structure or ground state is in some doubt; see the notes after the results.", "structure": {"cell": {"a": 10.191, "b": 5.885, "c": 5.944, "beta": 125.48}, "sites": [["Tl", "2a", 0, 0, 0], ["Ba", "4i", 0.2494, 0, 0.7481], ["Ru", "2d", 0, 0.5, 0.5], ["O", "4i", 0.2663, 0, 0.2196], ["O", "8j", 0.0245, 0.2654, 0.2925]], "relaxed_in": "r²SCAN", "starting_structure": "a calculated one, made by putting other elements into a structure from the Materials Project or the Crystallography Open Database and relaxing it with the learned potential PET-OMat"}, "values": {"sites": {"Ru": {"isomer_shift_mm_per_s": 0.0, "quadrupole_coupling_mm_per_s": 0.03, "Vzz_1e21_V_per_m2": 0.34, "asymmetry": 0.5, "Vzz_axis": "at 13° to its shortest bond (to O)", "contact_hyperfine_field_T": null}}}, "ground_state": {"method": "r²SCAN", "program": "dft", "energy_above_hull_meV_per_atom": 0, "magnetic_order": "antiferromagnetic"}, "notes_on_the_results": {"notes": ["At Ru the calculation gives a contact hyperfine field of size 49.5 T.", "By Löwdin's projections, Ru's d orbitals hold 5.96 electrons, and dxy + dx²−y² − (dxz + dyz)/2 − dz² is +0.01, with z along the axis of Vzz. These counts move charge from anions to cations, so they compare only between sites with like neighbours, and to about 0.03 electron. A positive imbalance makes Vzz more positive, but uneven p orbitals, which aren't counted, often outweigh it.", "The remaining notes are on the crystal's structure and ground state.", "Without a U, the gap in r²SCAN of a compound with moments on an open d shell can be several times too narrow."]}, "run_times": {"this_property": ["r²SCAN single point with electric field gradients (20 atoms, 150 k-points, spin-polarised): 26 s on 16 vCPUs (AMD EPYC).", "r²SCAN single point (20 atoms, 150 k-points, spin-polarised): 92 s on 16 vCPUs (Intel Xeon).", "Together these used 31 vCPU-minutes."]}}